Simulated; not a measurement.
{"film": "amorphous In–Ga–Zn oxide (In:Ga:Zn = 3:2:1)", "defect": "an oxygen vacancy", "series": "Oxygen vacancies in amorphous In–Ga–Zn oxide (In:Ga:Zn = 3:2:1), from site to site", "method": "Plane-wave PAW DFT in our DFT code, at the one k-point (¼, ¼, ¼) and at the film's own fixed lattice. r²SCAN found the structures, with the middle of a smooth cutoff at 330 eV in the searches and then at 540 eV. HSE06, DD-PBE0 and HISS are single points at those structures, at 510 eV. DD-PBE0 has 1/ε∞ = 0.267 of exact exchange, by the film's calculated ε∞, and HISS is a double range-separated hybrid. An even number of electrons was relaxed without spin, and then tested for a lower magnetic state in r²SCAN, but in the hybrids only at saddles with a narrow gap. \"HSE06, relaxed\" is no single point, but has each structure converged again in HSE06. At each charge DFT relaxed starting structures about the site, and for a full shell that stayed there a learned potential proposed more. The lowest form at the site was taken, which needn't be the lowest in the cell. Where hops were searched, it then settled, step by step, into any lower minimum that it reaches with its electrons kept, either over less than 0.2 eV or, if that minimum is no hop away, by a way no higher than its lowest hop. Values are for the settled form unless they say otherwise. A vacancy lies at that O site of the perfect film which is left over when all O are matched to those by the least movement, so it can move while trapped electrons stay on some of the same metals. An ionised one often settles at another site, and its main level then includes that move. Annealing, which wasn't done, would let an ionised one find lower sites and the glass close up further about it, and so raise its levels. A formation energy has the Fermi level at the conduction edge, counts O from ½O₂ and H from ½H₂ at rest, and has Kumagai and Oba's correction for a charge's images. A level (q/q′) is the Fermi level at which those charges tie. Levels are counted from the same method's conduction edge in the perfect cell, with its atoms at rest, so a negative one is in the gap and a positive one in the band. That edge is at Γ, from a 2×2×2 mesh. Electrons that spread over more than a quarter of the atoms are the band's, and give no value. Atoms' shares and charges, lengths and harmonic wavenumbers are r²SCAN's. A free energy adds the ideal gas and three modes for each atom that comes or goes, and no other change in the film's vibrations or edges. To see whether the glass itself had relaxed, each full shell's form was undone, with any missing O put back in the best of up to 25 holes. A form one hop away wasn't, and may include such a gain. It's the end of one of the lowest few hops, and others may end lower. In, Ga and Zn count as bonded to O within 2.65, 2.35 and 2.5 Å, and to H within 2.45, 2.2 and 2.25. A bond to O is broken or made if it passes that by 0.15 Å on both sides. Coordinates are in Å from the O, the vacant site, the H or the middle of two H.", "film's_making": "The film is modelled by 8 cubic, periodic and stoichiometric cells of 174 atoms, with no surface and no hydrogen of their own. A learned potential cooled each from a melt, at 10 K/ps from 1,900 to 700 K, at no pressure. r²SCAN relaxed the cells to zero pressure, though a cube keeps a shear stress of about 1 GPa, and aged them: it put a vacancy (neutral, and +2) or a proton at each O, or a hydride beside each metal atom, relaxed, undid that and relaxed again, and kept any form that was over 0.04 eV lower with no O–O or metal–metal bond. A wider search can still find lower ones. A sputtered or ALD film isn't made so, and its structure may differ.", "known_errors": "At 34 sites r²SCAN's search was repeated with twice the effort and another seed. Of their 60 forms, 49 kept their energy within 0.05 eV. Seven came out lower, by up to 0.4 eV (about 30% of r²SCAN's gap), and four higher, by up to 0.75. Forms in five compositions were relaxed again in cells eight times as large, in r²SCAN at the lower cutoff and with no new search. Some bare vacancies then gave their electrons to the band, and fell by 0.4 to 1.5 eV (30% of r²SCAN's gap or more), so the small cell can hold forms that a film wouldn't. They were all three neutral ones whose filled level lay within 0.3 eV of the conduction edge, three of 13 from there to 0.7, and seven of nine at +1 within 0.6, but none of 13 deeper forms. With electrons kept at the defect, 39 levels moved by 0.05 eV (root mean square; 4% of that gap), and 81 formation energies by 0.06, but 20 others, in which more than five atoms move over 0.5 Å, by 0.18 (15%). At the same structures, 16 r²SCAN levels differed in VASP by 0.04 eV, and 40 formation energies by 0.07 (root mean squares; 3 and 5% of the gap). From each method's conduction edge, 29 levels lay on average 0.57 eV higher in r²SCAN than in the RPA with G₀W₀'s edge, and 0.40 higher in HSE06 (19 and 14% of G₀W₀'s gap). DD-PBE0's and HISS's differed from the RPA's by 2 and 5% of it (root mean squares), though their gaps are 17% wider. Where the ionised vacancy barely stays at its site, how far it settles depends on the search. ", "lab_check": "We found no measured thermodynamic level or formation energy of this defect in an amorphous film, so those and their trends with composition are unchecked. In crystalline ZnO, each method makes the vacancy deep, with no stable +1 charge, as is observed. Its filled level's depth there was 32% (1.0 eV) less than its absorption peak's energy in HSE06, which misses our bar of 0.8 eV, and 9 to 11% less in DD-PBE0 and HISS. With no bar set, 53 neutral vacancies' filled levels in amorphous InGaZnO₄ were compared with the mean optical depths of states in two sorts of transistor, which were put down to vacancies only by comparison with DFT. On average HSE06's were 17 and 31% too shallow, DD-PBE0's 36 and 13% too deep, and HISS's within 15%. HSE06's gap of amorphous InGaZnO₄ is 21% under measured ones, and DD-PBE0's and HISS's are 8 to 9% over.", "cell": {"atoms": "In36 Ga24 Zn12 O102", "side_Å": 13.03, "film's_density_g/cm³": 6.15}, "site": "cell 4, site 166 (In3Ga), an O that was chosen at random, apart from its cell's others", "that_O_in_the_perfect_film": {"its_metals_(and_how_many_O_each_has)": "Ga at 1.82 Å (4 O), In at 2.15 Å (6 O), In at 2.35 Å (6 O), In at 2.52 Å (7 O)", "Bader_charge_e": -1.31, "electron's_potential_energy_over_the_mean_at_O_eV": -0.0, "atoms_within_3.5_Å_xyz": "O 0.00 0.00 0.00; Ga 0.01 1.81 0.10; In 1.50 -1.39 -0.68; In -1.58 -1.35 1.10; In -1.50 -0.58 -1.94; O -0.56 -2.46 -0.43; O -2.70 -0.34 -0.32; O 0.42 2.16 1.85; O 0.57 -1.05 -2.66; O 2.28 -1.57 1.26; O -0.75 1.35 -2.65; O 1.07 2.87 -1.01; O -1.47 2.87 -0.23"}, "cell's_gap_eV": {"r²SCAN": 1.33, "HSE06": 2.38, "DD-PBE0": 3.24, "HISS": 3.36, "HSE06, relaxed": 2.49}, "calculated_static_permittivity_in_the_correction": 14.0, "charges": [{"charge": "+2", "starting_structures": "25, of which 7 went to another place or bonding", "has_settled_at_another_O_site": {"its_metals_(and_how_many_O_each_has)": "In at 2.03 Å (7 O), In at 2.07 Å (6 O), In at 2.07 Å (6 O)", "Bader_charge_e": -1.26, "electron's_potential_energy_over_the_mean_at_O_eV": 0.39}, "from_the_chosen_site_Å": 2.74, "film's_change": {"furthest_move": "O by 2.08 Å", "move_over_0.5_Å": "4 O and 1 Zn", "bonds_broken": "3 In–O, 1 Ga–O and 2 Zn–O", "bonds_made": "2 In–O, 2 Ga–O and 1 Zn–O"}, "atoms_within_3.5_Å_xyz": "In 1.18 -0.18 -1.63; O 2.01 0.41 0.26; In 1.22 -1.15 1.54; O -0.75 0.59 -2.19; In -2.24 0.79 -0.50; O -1.82 0.20 1.69; O -0.45 -2.38 1.26; O -2.62 -1.35 -0.33; O 2.19 -2.12 -0.12; Ga -2.14 -1.61 1.47; O -1.56 2.84 -0.04; O 0.66 -0.11 3.27; Ga 2.51 2.20 0.39; O 1.92 1.76 -2.30", "formation_energy_eV": {"r²SCAN": 3.02, "HSE06": 3.31, "DD-PBE0": 4.1, "HISS": 4.52, "HSE06, relaxed": 3.41}, "of_which_the_images'_correction_in_r²SCAN_eV": 0.32, "a_lower_form_one_hop_away": {"hop": "the vacancy moves", "barrier_in_r²SCAN_eV": 0.63, "formation_energy_eV": {"r²SCAN": 1.81, "HSE06": 2.16, "DD-PBE0": 2.95, "HISS": 3.38, "HSE06, relaxed": 2.27}}, "formation_energy_at_the_chosen_site,_before_it_settles_eV": {"r²SCAN": 3.99, "HSE06": 4.11, "DD-PBE0": 4.88, "HISS": 5.17, "HSE06, relaxed": 4.22}}, {"charge": "+1", "starting_structures": "3, of which 1 gave electrons to the conduction band", "trapped_electrons": {"of_the_highest_filled_level": "Ga with 3 O has 31% (and gains 0.49 e), In with 5 O has 9% (and gains 0.15 e)", "closest_of_those_metals": "Ga–In at 3.69 Å, against 3.61 in the perfect film"}, "film's_change": {"furthest_move": "O by 0.28 Å"}, "trapped_electrons'_Kohn–Sham_level_eV": {"r²SCAN": -0.74, "HSE06": -1.24, "DD-PBE0": -2.01, "HISS": -1.79, "HSE06, relaxed": -1.26}, "formation_energy_eV": {"r²SCAN": 4.21, "HSE06": 4.26, "DD-PBE0": 4.68, "HISS": 5.09, "HSE06, relaxed": 4.31}, "of_which_the_images'_correction_in_r²SCAN_eV": 0.11}, {"charge": "0", "starting_structures": "35, of which 3 gave electrons to the conduction band", "trapped_electrons": {"of_the_highest_filled_level": "Ga with 3 O has 27% (and gains 0.76 e), In with 5 O has 14% (and gains 0.37 e)", "closest_of_those_metals": "Ga–In at 3.07 Å, against 3.61 in the perfect film"}, "film's_change": {"furthest_move": "Ga by 0.30 Å"}, "atoms_within_3.5_Å_xyz": "Ga 0.18 1.58 0.00; In 1.50 -1.10 -0.68; O -0.58 -2.31 -0.39; In -1.76 -1.46 1.16; O -2.56 -0.23 -0.29; In -1.57 -0.61 -2.03; O 0.47 2.06 1.80; O 0.51 -1.02 -2.68; O 2.27 -1.53 1.26; O -1.35 2.74 -0.19; O -0.76 1.34 -2.66; O 1.12 2.88 -1.04", "trapped_electrons'_Kohn–Sham_level_eV": {"r²SCAN": -0.79, "HSE06": -1.32, "DD-PBE0": -2.09, "HISS": -1.8, "HSE06, relaxed": -1.44}, "formation_energy_eV": {"r²SCAN": 3.93, "HSE06": 3.75, "DD-PBE0": 3.8, "HISS": 4.26, "HSE06, relaxed": 3.74}, "a_lower_form_one_hop_away": {"hop": "the vacancy moves", "barrier_in_r²SCAN_eV": 0.55, "formation_energy_eV": {"r²SCAN": 3.39, "HSE06": 3.18, "DD-PBE0": 3.23, "HISS": 3.66, "HSE06, relaxed": 3.15}}}], "level_(+2/0)_from_the_conduction_edge_eV": {"r²SCAN": 0.46, "HSE06": 0.22, "DD-PBE0": -0.15, "HISS": -0.13, "HSE06, relaxed": 0.17}, "that_level_with_the_lower_forms_one_hop_away_eV": {"r²SCAN": 0.79, "HSE06": 0.51, "DD-PBE0": 0.14, "HISS": 0.14, "HSE06, relaxed": 0.44}, "stable_charge_at_the_conduction_edge,_before_any_hop": {"r²SCAN": "+2", "HSE06": "+2", "DD-PBE0": "0", "HISS": "0", "HSE06, relaxed": "+2"}, "those_methods_agree_on_it": false, "levels_with_every_charge_at_the_chosen_site_eV": {"(+2/0)": {"r²SCAN": -0.03, "HSE06": -0.18, "DD-PBE0": -0.54, "HISS": -0.46, "HSE06, relaxed": -0.24}, "(+2/+1)": {"r²SCAN": 0.22, "HSE06": 0.15, "DD-PBE0": -0.2, "HISS": -0.09, "HSE06, relaxed": 0.09}, "(+1/0)": {"r²SCAN": -0.28, "HSE06": -0.51, "DD-PBE0": -0.87, "HISS": -0.83, "HSE06, relaxed": -0.56}}, "correlation_energy_U_there,_the_second_electron's_level_less_the_first's_eV": {"r²SCAN": -0.5, "HSE06": -0.66, "DD-PBE0": -0.67, "HISS": -0.74, "HSE06, relaxed": -0.66}, "notes": ["In DD-PBE0 and HISS, the other charge is the stable one after that hop."], "note_on_the_runs": "A run of rough relaxations has up to four, with the time of all and the steps of the longest.", "run_times": ["rough r²SCAN relaxations of a search, in our DFT code, 24 runs (173 to 174 atoms): 49 to 677 s each on 8 vCPUs (AMD EPYC).", "relaxations with a learned potential, and not DFT, 2 runs (173 atoms): 6 to 8 s each on one shared H100.", "rough r²SCAN relaxations of a search, in our DFT code, 10 runs (173 to 174 atoms): 130 to 985 s each on 4 vCPUs (AMD EPYC, Intel Xeon).", "r²SCAN relaxation and single point, in our DFT code, 5 runs (173 to 174 atoms): 209 to 360 s each on 8 vCPUs (AMD EPYC).", "single points in HSE06, DD-PBE0, HISS, with the search for lower states, in our DFT code, 4 runs (173 atoms): 52 to 117 s each on one H100.", "HSE06 relaxation and single point, in our DFT code, 4 runs (173 atoms): 29 to 62 s each on one H100.", "the molecule O₂ in each method, in our DFT code (2 atoms): 291 s on 8 vCPUs (AMD EPYC).", "r²SCAN force constants by finite differences, in our DFT code (174 atoms): 187 s on 8 vCPUs (AMD EPYC).", "rough r²SCAN relaxations of a search, in our DFT code (174 atoms): 7 s on one H200.", "r²SCAN relaxation and single point, in our DFT code (174 atoms): 12 s on one H200.", "single points in HSE06, DD-PBE0, HISS, with the search for lower states, in our DFT code (174 atoms): 38 s on one H200.", "HSE06 relaxation and single point, in our DFT code (174 atoms): 21 s on one H200.", "single points in r²SCAN, HSE06, DD-PBE0, HISS, with the search for lower states, in our DFT code (174 atoms): 120 s on one H200.", "single points in HSE06, with the search for lower states, in our DFT code (174 atoms): 36 s on one H200."]}